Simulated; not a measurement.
{"formula": "PmTmCl3", "space_group": "C2/m", "property": "band gap", "method": {"name": "HSE06, without phonons or spin–orbit coupling", "program": "our DFT code", "known_error": "In our tests on six semiconductors with 4f electrons in the core, HSE06's gap was narrower than the measured one, mostly an edge of absorption, by 0.35 eV on average and by up to 0.6."}, "notes": ["HSE06's band edges were sought on its k-mesh, at points where the ground state's bands lie at or near their edges, and where its own levels pointed to a narrower gap. So a place that symmetry doesn't fix is usually taken from those bands, and is only rough.", "Real 4f levels can lie within the gap, and absorb light below it.", "Coordinates of k are in the reciprocal axes of the conventional cell.", "The remaining notes are on the crystal's structure and ground state.", "Pm and Tm are calculated as trivalent, with their 4f electrons held in the core, so those moments and levels are left out. Their PAW files are pslibrary's, regenerated with an added f projector that was set by agreement with VASP."], "caution": "The crystal's structure or ground state is in some doubt; see the notes after the results.", "structure": {"cell": {"a": 15.019, "b": 3.805, "c": 10.24, "beta": 117.6}, "sites": [["Pm", "4i", 0.1387, 0, 0.2928], ["Tm", "4i", 0.4114, 0, 0.0497], ["Cl", "4i", 0.0566, 0, 0.7466], ["Cl", "4i", 0.2277, 0, 0.1106], ["Cl", "4i", 0.3477, 0, 0.4861]], "relaxed_in": "r²SCAN+rVV10", "starting_structure": "a calculated one from the Alexandria database"}, "values": {"band_gap_eV": 1.14, "gap_type": "indirect", "valence_top_at": "near k = (0.01, 0.26, −0.01)", "conduction_bottom_at": "near k = (0.64, 0.41, 0.04)", "least_direct_gap_eV": 1.27, "least_direct_gap_at": "near k = (0, 0.33, 0)"}, "ground_state": {"method": "r²SCAN+rVV10", "program": "our DFT code", "energy_above_hull_meV_per_atom": 5, "band_gap_eV": 0.75, "magnetic_order_without_4f_moments": "none"}, "notes_on_the_results": {"notes": ["The remaining notes are on the crystal's structure and ground state.", "The crystal's strongest bonds, judged by their lengths, formed layers before its relaxation, and now form a three-dimensional network.", "Tm's empty 4f level may really lie below the conduction band, and narrow the gap. Tm is really divalent in salts such as its diiodide, but is held trivalent here. This crystal's salt-forming anions can't take three electrons from each Tm, so it may really hold Tm²⁺, with another gap, volume and energy, or lie above a mixture that does. Going by its neighbours Nd and Sm, Pm is probably divalent in salts such as its diiodide, but is held trivalent here. This crystal's salt-forming anions can't take three electrons from each Pm, so it may really hold Pm²⁺, with another gap, volume and energy, or lie above a mixture that does."]}, "run_times": {"this_property": ["Our DFT code, HSE06 single point with band energies (10 atoms, 81 k-points, bands at 12 k-points): 21 min on 16 vCPUs (Intel Xeon)."]}}